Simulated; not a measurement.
{"formula": "C13H11Cl2N2Sb", "space_group": "P2_1/m", "property": "spin–orbit splittings at the band edges", "method": {"name": "r²SCAN with spin–orbit coupling", "program": "dft", "known_error": "In our tests on 11 semiconductors with no atom heavier than tellurium, r²SCAN's split-off energies were typically 5% under the measured ones (in Carrier and Wei, arXiv:cond-mat/0403409), while its gaps are usually too narrow, and its spin splittings have had only one test against measurement (Sakano et al., arXiv:1205.3005)."}, "notes": ["The bands, and so the gap, were made self-consistent with spin–orbit coupling, with no atom moved.", "The crystal has an inversion, which with time reversal keeps every level twofold, so no band's spins are split.", "Coordinates of k are in the reciprocal axes of the conventional cell.", "The remaining notes are on the crystal's structure and ground state.", "In a crystal of molecules, the gap in r²SCAN+rVV10 was typically 35 to 45% narrower than by G₀W₀ in our tests."], "values": {"r²SCAN_gap_without_the_coupling_eV": 2.19, "r²SCAN_gap_with_the_coupling_eV": 2.19, "valence_top_at": "near k = (0.38, 0, 0.17)", "conduction_bottom_at": "zone-boundary point k = (0, 0, 0.5)", "valence_spin_splitting_meV": 0, "valence_spin_splitting_coefficient_α_eV_Å": 0, "conduction_spin_splitting_meV": 0, "conduction_spin_splitting_coefficient_α_eV_Å": 0}, "structure": {"cell": {"a": 5.364, "b": 15.98, "c": 7.607, "beta": 96.16}, "sites": [["N", "4f", 0.1335, 0.1648, 0.1403], ["H", "2e", 0.1674, 0.25, 0.6466], ["H", "4f", 0.0087, 0.5333, 0.2436], ["H", "4f", 0.0302, 0.6941, 0.2196], ["H", "4f", 0.2815, 0.0525, 0.0701], ["H", "4f", 0.3066, 0.5383, 0.5891], ["H", "4f", 0.4905, 0.6726, 0.4951], ["C", "2e", 0.084, 0.25, 0.7711], ["C", "4f", 0.0082, 0.5342, 0.7554], ["C", "4f", 0.0287, 0.7053, 0.765], ["C", "4f", 0.146, 0.0818, 0.1465], ["C", "4f", 0.1807, 0.5739, 0.663], ["C", "4f", 0.194, 0.6617, 0.6646], ["C", "4f", 0.366, 0.7075, 0.5713], ["Sb", "2e", 0.3882, 0.25, 0.9771], ["Cl", "4f", 0.4736, 0.6088, 0.1736]], "relaxed_in": "r²SCAN+rVV10", "starting_structure": "a measured one from the Crystallography Open Database"}, "ground_state": {"method": "r²SCAN+rVV10", "program": "dft", "energy_above_hull_meV_per_atom": 206, "magnetic_order": "none"}, "notes_on_the_results": {"notes": ["Without the coupling, neither edge is a threefold level that lies clear of the other bands, so no split-off energy is given."]}, "run_times": {"this_property": ["r²SCAN single point, 2 runs (58 atoms): 8 s (18 k-points) and 35 s (72 k-points) on 16 vCPUs (Intel Xeon).", "r²SCAN single point with band energies, 2 runs (58 atoms, 18 k-points): 24 s (bands at 26 k-points) and 33 s (bands at 56 k-points) on 16 vCPUs (Intel Xeon).", "r²SCAN+SOC single point with band energies (58 atoms, 18 k-points, with a search for the band edges over many further k-points): 37 s on 16 vCPUs (Intel Xeon).", "Together these used 37 vCPU-minutes."]}}